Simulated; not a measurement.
{"formula": "Ag2ZnGeS4", "space_group": "I-4", "property": "point defect", "of": {"defect": "Ge vacancy"}, "method": {"name": "r²SCAN supercell at one k-point, searched from several starting structures in PBEsol, corrected for its size, and set against HSE06's band edges", "program": "VASP 6.6.1, with our DFT code for the band edges and the permittivity, and pydefect 0.10.1 for the correction", "known_error": "This sort of defect wasn't checked systematically, but donors' levels deeper than 0.1 eV were 0.4 eV from measured ones on average, and anion vacancies' 0.6 eV; formation energies were 0.5 eV off for Schottky and Frenkel pairs, nearly all in halides, and a like calculation of neutral oxygen vacancies was 0.8 eV off."}, "notes": ["Charges from +2 to −4 were calculated, in a supercell of 48 atoms whose images lie 10.5 Å apart. There, at one mean-value k-point, away from Γ, VASP relaxed 44 defect structures with PBEsol, and then, with r²SCAN, the best at each charge that the defect held. A relaxation stops, often at its first step in the second functional, once it is predicted to gain under 4 meV more in the first or 8 meV in the second, and that gain is counted. One that runs out of steps may have up to 50 meV left. The size correction (after Kumagai and Oba) uses a static permittivity of 9.1 to 9.2 by axis.", "The remaining notes are on the crystal's structure and ground state.", "r²SCAN puts Cu's and Ag's filled d levels too high, so such a compound's gap is typically 0.6 to 1.1 eV too narrow, and can close."], "caution": "Some of these results are doubtful; see the notes after them.", "structure": {"cell": {"a": 5.743, "c": 10.414}, "sites": [["Ag", "2a", 0, 0, 0], ["Ag", "2c", 0, 0.5, 0.25], ["Zn", "2b", 0, 0, 0.5], ["Ge", "2d", 0, 0.5, 0.75], ["S", "8g", 0.2101, 0.2598, 0.6275]], "relaxed_in": "r²SCAN", "starting_structure": "a calculated one from the Materials Project"}, "values": {"host_band_gap_eV": 2.16, "stable_charges": [2, 1, 0, -1, -2], "further_charges_may_be_stable": true, "transition_levels": [{"charges": "+2/+1", "above_valence_band_eV": 0.71, "below_conduction_band_eV": 1.44}, {"charges": "+1/0", "above_valence_band_eV": 0.83, "below_conduction_band_eV": 1.33}, {"charges": "0/-1", "above_valence_band_eV": 1.45, "below_conduction_band_eV": 0.7}, {"charges": "-1/-2", "above_valence_band_eV": 1.51, "below_conduction_band_eV": 0.65}], "formation_energy_with_fermi_level_at_valence_band_top_eV": {"+2": 0.92, "+1": 1.63, "0": 2.46, "-1": 3.92, "-2": 5.43, "-3": 7.7, "-4": 10.05}, "formation_energy_with_fermi_level_in_mid_gap_eV": 2.46, "growth_for_these_energies": {"favours_the_defect": "most", "chemical_potentials_from_elements_at_0_K_eV": {"Ge": -1.44}, "in_equilibrium_with": ["elemental S", "solid ZnS from the Materials Project", "solid Ag₈GeS₆ from the Materials Project"]}, "opposite_growth": {"chemical_potentials_from_elements_at_0_K_eV": {"Ge": 0.0}, "in_equilibrium_with": ["elemental Ge"], "adds_to_formation_energy_eV": 1.44}, "unpaired_electrons": {"+2": 0, "+1": 1, "0": 0, "-1": 1, "-2": 0}, "capture_of_a_carrier": {"charge_before": 1, "captures": "electron", "zero_phonon_line_eV": 1.33, "relaxation_energy_eV": 0.74, "mean_phonon_energy_meV": 21, "huang_rhys_factor": null, "classical_barrier_to_nonradiative_capture_eV": 0.12, "emission_peak_if_radiative_eV": 0.59, "emission_width_at_300_K_eV": 0.47}}, "ground_state": {"method": "r²SCAN", "program": "our DFT code", "energy_above_hull_meV_per_atom": 0, "magnetic_order": "none"}, "notes_on_the_results": {"notes": ["Aligned by the mean electrostatic potential, HSE06's valence-band top lies 0.48 eV below r²SCAN's, and its conduction-band bottom 0.22 eV above r²SCAN's, whose gap is 1.45 eV with the supercell's settings. Unless it is said below, a deep level stays put while those edges move, so its depth changes by that edge's shift.", "At a charge of −2, one Ag atom nearby moves 2.1 Å towards the site, and then has 5 S at 2.58 to 3.04 Å, 1 Ag at 2.93 Å and 1 Zn at 3.09 Å, and two S have formed a bond of 2.10 Å. At a charge of −1, with one unpaired electron and 47% of the atoms' spin on two S and one Ag, one Ag atom nearby moves 2.2 Å towards the site, and then has 4 S at 2.51 to 2.66 Å, 1 Ag at 2.89 Å and 1 Zn at 3.05 Å, and two S have formed a bond of 2.09 Å. At a charge of 0, one S atom nearby moves 1.8 Å towards the site, and then has 2 S at 2.07 to 2.11 Å. At a charge of +1, with one unpaired electron and 71% of the atoms' spin on two S, one S atom nearby moves 2.1 Å, into the empty site, and then has 2 S at 2.08 Å. At a charge of +2, one S atom nearby moves 1.8 Å, into the empty site, and then has 2 S at 1.99 to 2.10 Å, while one other S atom moves 1.7 Å towards the site, and 4 atoms have between them formed 3 S–S bonds of 1.99 to 2.11 Å.", "At a charge of −4 it or the atoms near it can rearrange, but the best such structure that was found misses being stable by 0.31 eV where it comes nearest: its 4 nearest S (at first 2.23 Å away) move about 0.1 Å inwards.", "At a charge of +1 the defect can capture an electron from the conduction-band bottom, which frees 1.33 eV. The atoms then move, by 13.5 amu^½ Å in mass-weighted distance, and give 0.74 eV to phonons, so the emission peaks at 0.59 eV. Of that relaxation, 0.09 eV is the correction for the cell's size, mostly for the ions' polarisation beyond it. The motion and its forces are only those within the cell. By the forces that set off that motion, the phonons' mean energy is 21 meV, and so the Huang–Rhys factor is 35. That makes the band 0.29 eV wide at half its height in the cold, and 0.47 eV at 300 K. The two states' parabolas cross 0.12 eV up, which is the classical barrier to capture without light. Any error in HSE06's gap passes into these energies. Stiff modes rule the phonons' mean energy, and far softer ones the atoms' motion, so that Huang–Rhys factor can't be trusted. In our tests in GaN, this method's emission peaks were 0.15 to 0.9 eV too low.", "At a charge of −4 at least one starting structure didn't settle, or rearranged the whole cell, and is left out. At a charge of −2 or above, the vacancy's holes can bond the anions around it in many ways. So further starting structures brought those anions together, or moved one towards the empty site. The most promising new structures, if any, were also relaxed in r²SCAN, and count where it finds them clearly lower. A still lower one isn't ruled out.", "These further numbers aren't settled. At a charge of −1 the search for a trapped hole found one that is bound by 1.39 eV, but only 22% of it lies on its leading atom. The distortion that traps the hole costs 0.16 eV, so that its light would peak at 0.61 eV.", "With the Fermi level at the conduction-band bottom, Zn on Ge's site and a distant vacancy of Zn together cost 3.2 eV less, so there this vacancy may turn into such a pair.", "The size correction reaches 4.0 eV, so the energy at a charge of −3 and −4 is less sure. The charges +1 and −1 are stable by 0.06 eV at most, which is within this method's error, so they may not all be stable. Only the nearest neighbours are listed, so longer bonds may be left out."]}, "run_times": {"this_property": ["Our DFT code, r²SCAN single point (8 atoms, 4×4×4 k-mesh): 9 s on 4 vCPUs (Intel Xeon Platinum 8375C).", "Our DFT code, HSE06 single point with band energies (8 atoms, 5×5×5 k-mesh, bands at 2 k-points): 73 s on 16 vCPUs (AMD EPYC).", "Our DFT code, r²SCAN single point with band energies (8 atoms, 5×5×5 k-mesh, bands at 4 k-points): 8 s on 4 vCPUs (AMD EPYC).", "Our DFT code, r²SCAN DFPT Γ-point phonons, permittivity and Born charges with their ground state (8 atoms, 128 k-points, further k-points of its own for the field's response): 2.9 min on 4 vCPUs (Intel Xeon Platinum 8375C).", "pydefect, finite-size charge corrections, 49 runs: 1 to 4 s each on 4 vCPUs, summing to 1.9 min.", "Its runs, timed or not, include those on the perfect crystal, and any on an element, but not those behind its hull of competing phases."]}}